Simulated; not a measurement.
{"formula": "BiVO4", "space_group": "I4_1/a", "property": "point defect", "of": {"defect": "N on O's site"}, "method": {"name": "HSE06 supercell at one k-point, with the atoms held where r²SCAN left them after a search in PBEsol, and corrected for its size", "program": "VASP 6.6.1, with our DFT code for the band gap and the permittivities, and pydefect 0.10.1 for the correction", "known_error": "Only two deep acceptors' levels were checked, which were 0.06 and 0.13 eV deeper than measured."}, "notes": ["Charges from +3 to −1 were calculated, in a supercell of 60 atoms whose images lie 10.0 Å apart. There, at one mean-value k-point, away from Γ, VASP relaxed 15 defect structures with PBEsol, and then, with r²SCAN, the best at each charge that the defect held. A relaxation stops, often at its first step in the second functional, once it is predicted to gain under 4 meV more in the first or 8 meV in the second, and that gain is counted. One that runs out of steps may have up to 50 meV left. The size correction (after Kumagai and Oba) uses a static permittivity of 67 to 90 by axis.", "Only the nearest neighbours are listed, so longer bonds may be left out.", "In such a compound of Bi and V, HSE06's gap may be too wide as well as too narrow, and the levels' depths err with it.", "The remaining notes are on the crystal's structure and ground state.", "With spin–orbit coupling a gap in r²SCAN is usually too narrow, so it needn't be nearer the real one than the gap without."], "caution": "Some of these results are doubtful; see the notes after them.", "values": {"host_band_gap_eV": 3.29, "stable_charges": null, "transition_levels": [{"charges": "+3/+2", "above_valence_band_eV": 1.52, "below_conduction_band_eV": 1.77}, {"charges": "+2/-1", "above_valence_band_eV": null, "below_conduction_band_eV": null}]}, "structure": {"origin_choice": 2, "cell": {"a": 5.121, "c": 11.621}, "sites": [["Bi", "4a", 0, 0.25, 0.125], ["V", "4b", 0, 0.25, 0.625], ["O", "16f", 0.1391, 0.0011, 0.7037]], "relaxed_in": "r²SCAN", "starting_structure": "a measured one from the Crystallography Open Database"}, "ground_state": {"method": "r²SCAN", "program": "our DFT code", "energy_above_hull_meV_per_atom": 0, "magnetic_order": "none"}, "notes_on_the_results": {"notes": ["VASP then ran HSE06 on six of the defect's structures and on the perfect cell, with the atoms held. Those are the states that were stable in r²SCAN or might become so, and the hybrid hasn't tested any other charge. The valence-band top is the perfect cell's highest level, moved by r²SCAN's step from its k-point to the true top, and the gap of 3.3 eV is HSE06's by our DFT code. These values leave out spin–orbit coupling, which narrows the ground state's gap by 0.14 eV.", "The study in r²SCAN has these doubts. The closed shell at a charge of +1 came out unstable beside a stable open one, from whose structure it wasn't started. So a lower form or spin of it may have been missed, and its energy and levels aren't settled. That charge may be the lowest in mid-gap, so the energy there isn't settled. The hybrid ran only on its structures, so a level beside a charge of +1 isn't settled here either.", "As the Fermi level rises through the gap, the defect's charge seems to go from +3 to +2, then −1. (+3/+2) lies 1.52 eV above the valence-band top and 1.77 eV below the conduction-band bottom. (+2/−1) isn't settled, and came out 1.60 eV above the valence-band top and 1.69 eV below the conduction-band bottom. It takes more than one electron at once (negative U), and there the charge +1 lies 0.39 eV higher and 0 lies 0.53 eV higher.", "Counting from the valence-band top, the study from r²SCAN's energies, in the same gap, has (+3/+2) at 1.29 eV; (+2/−1) at 1.43 eV. Not all of that study's levels are settled.", "At a charge of −1, it has 1 V at 1.73 Å, where O had 1 V at 1.72 Å. At a charge of +2, with one unpaired electron and 56% of the atoms' spin on one N, it has 1 O at 1.33 Å and 1 V at 1.87 Å, where O had 1 V at 1.72 Å, and lies 1.3 Å off the site, and one V atom has moved 0.7 Å away from the defect's site. At a charge of +3, it has 2 O at 1.41 Å, where O had 1 V at 1.72 Å (of which 1 V is now 1.97 Å away), and lies 1.4 Å off the site, and one O atom has moved 0.8 Å towards the defect's site.", "At a charge of +1, HSE06 leaves a force of 1.0 eV/Å, net of any in the perfect cell, on an atom of a localised state that misses being stable by 0.39 eV, so that state might gain up to some tenths of an eV by relaxing.", "The remaining notes are on the crystal's structure and ground state.", "The crystal's relaxation began in space group C2/c with 12 atoms in the primitive cell, and ended within 0.03 Å of the higher symmetry of space group I4_1/a.", "Without spin–orbit coupling, a wide gap in r²SCAN of an oxide of Bi is typically within about 10% of the measured edge of absorption."]}, "run_times": {"this_property": ["Our DFT code, r²SCAN single point (12 atoms, 75 k-points): 6 s on 4 vCPUs (AMD EPYC).", "Our DFT code, HSE06 single point with band energies (12 atoms, 75 k-points, bands at 5 k-points): 73 s on 16 vCPUs (AMD EPYC).", "Our DFT code, r²SCAN single point with band energies (12 atoms, 128 k-points, bands at 4 k-points): 7 s on 4 vCPUs (AMD EPYC).", "Our DFT code, r²SCAN DFPT Γ-point phonons, permittivity and Born charges with their ground state (12 atoms, 128 k-points, further k-points of its own for the field's response): 29 s on 16 vCPUs (AMD EPYC).", "Our DFT code, r²SCAN DFPT Γ-point phonons with their ground state (12 atoms, 432 k-points): 52 s on 16 vCPUs (Intel Xeon).", "pydefect, finite-size charge corrections, 27 runs: 1 to 3 s each on 4 vCPUs, summing to 68 s.", "Its runs, timed or not, include those on the perfect crystal, and the semilocal search for the defect's structures."]}}